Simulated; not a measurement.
{"formula": "Cs2Te5", "space_group": "Cmcm", "property": "relaxed structure and formation energy", "method": {"name": "r²SCAN+rVV10", "program": "dft", "known_error": "On compounds with a large volume per atom in our tests, it missed measured formation enthalpies by 0.06 eV per atom and volumes by 1.7% on average. Its competing phases and elements may have used one too. Put on one zero, their energies agreed within 0.13 meV per atom in nine of ten, but about one magnetic run in fifty ended in another state."}, "notes": ["A learned potential took the relaxation's first steps, and DFT finished it. No distortion of lower symmetry was looked for, except any that an order of spins or orbitals brings, so the crystal may be unstable against one.", "The values with spin–orbit coupling rest on a further run, with no atom moved. All the others leave it out.", "The hull is built from a list of measured and predicted phases of these elements, in the same method. Most of those were relaxed by a learned potential and then loosely by DFT, which in a few left the potential's cell as it was.", "A label such as Cs1 counts that element's sites, in the structure's order.", "The formation energy is relative to bcc Cs and trigonal Te.", "Without spin–orbit coupling, a narrow gap in r²SCAN+rVV10 of a compound of Sb, Te, Hg or Tl can be too wide as well as too narrow."], "caution": "Some of these results are doubtful; see the notes after them.", "structure": {"cell": {"a": 9.37, "b": 12.266, "c": 10.166}, "sites": [["Cs", "4c", 0, 0.0689, 0.25], ["Cs", "4c", 0, 0.711, 0.25], ["Te", "4c", 0, 0.3881, 0.25], ["Te", "16h", 0.2317, 0.3915, 0.0386]], "relaxed_in": "r²SCAN+rVV10", "before_relaxation": {"source": "a calculated one from the Materials Project", "space_group": "Cmcm", "cell": {"a": 9.715, "b": 12.506, "c": 10.357}, "sites": [["Cs", "4c", 0, 0.0702, 0.25], ["Cs", "4c", 0, 0.7083, 0.25], ["Te", "4c", 0, 0.3905, 0.25], ["Te", "16h", 0.2264, 0.3938, 0.0419]]}}, "values": {"formation_energy_eV_per_atom": -0.687, "energy_above_hull_meV_per_atom": 0, "cohesive_energy_eV_per_atom": 2.7, "band_gap_eV": 0.54, "gap_is_direct": true, "least_direct_gap_eV": 0.54, "density_g_per_cm3": 5.14, "volume_Å3_per_atom": 41.73, "magnetic_order": "none", "formation_energy_with_spin_orbit_eV_per_atom": -0.684, "band_gap_with_spin_orbit_eV": 0.48, "least_direct_gap_with_spin_orbit_eV": 0.48, "dimensions_of_bonding": 3, "is_polar": false, "nearest_neighbours_Å": {"Te–Te": 2.77, "Cs–Te": 3.86}, "neighbours": {"Cs1": "9 Te (4 at 3.89, 1 at 3.92 and 4 at 3.96 Å)", "Cs2": "9 Te (4 at 3.86, 1 at 3.96 and 4 at 3.98 Å)", "Te1": "4 Te at 3.05 Å and 2 Cs at 3.92 and 3.96 Å", "Te2": "2 Te at 2.77 and 3.05 Å (102° apart) and 4 Cs at 3.86 to 3.98 Å"}, "lowest_mixture_of_other_formulas": [{"formula": "CsTe4", "space_group": "P2_1/c", "share_of_atoms": 0.571, "formation_energy_eV_per_atom": -0.48, "structure_is_from": "the Materials Project"}, {"formula": "Cs2Te3", "space_group": "Cmc2_1", "share_of_atoms": 0.429, "formation_energy_eV_per_atom": -0.924, "structure_is_from": "the Materials Project"}], "energy_above_that_mixture_meV_per_atom": -16}, "notes_on_the_results": {"notes": ["With a gap as narrow as this crystal's, r²SCAN+rVV10 can put the wrong valley lowest, as it does in Ge.", "Another structure of this formula, one built by analogy with a form of Rb₂Te₅, in space group C2/m, lies 1 meV per atom above the crystal, which counts as a tie, and has nearly the same volume.", "The relaxed crystal is itself among the listed phases, one from the Materials Project, and the Materials Project or the COD lists a sample in its space group.", "No moments survive from a start with parallel spins.", "The band gap is direct, at Γ."]}, "run_times": {"relaxation_and_ground_state": ["r²SCAN+rVV10 single point, 2 runs (14 atoms): 14 s (36 k-points) and 29 s (16 k-points, spin-polarised) on 4 vCPUs (AMD EPYC).", "r²SCAN+rVV10 relaxation, 2 runs (14 atoms): 14 s (60 k-points, 4 steps) and 16 s (32 k-points, 8 steps) on 16 vCPUs (AMD EPYC).", "r²SCAN+rVV10 single point with band energies (14 atoms, 48 k-points, bands at 53 k-points): 15 s on 16 vCPUs (AMD EPYC).", "r²SCAN+rVV10 single point with band energies (14 atoms, 48 k-points, bands at 4 k-points): 18 s on 4 vCPUs (AMD EPYC).", "r²SCAN+rVV10+SOC single point with band energies (14 atoms, 36 k-points, bands at 11 k-points): 23 s on 16 vCPUs (AMD EPYC).", "Together these used 22 vCPU-minutes."]}}